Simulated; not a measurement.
{"formula": "TiCo10B3", "space_group": "Fm-3m", "property": "magnetic ground state among collinear orders", "method": {"name": "r²SCAN", "program": "dft", "known_error": "On metals of V to Ni other than oxides and halides in our tests, it told rightly whether a magnet has a net moment or is an antiferromagnet in 82 of 96, made strong magnets' net moments 14% too large on average, and gave moments to 13 of 22 that have no magnetic order. Its competing phases and elements may have used any of our builds. Put on one zero, their energies agreed within 0.13 meV per atom in nine of ten, but about one magnetic run in fifty ended in another state."}, "notes": ["The moments are spins alone, and a site's is that within a sphere whose radius is about 0.4 of its atom's shortest bond.", "A label such as Co1 counts that element's sites, in the structure's order.", "Moments that are too large can reverse the polarisation's sign, as they do in iron.", "r²SCAN puts the magnetic metals Cr, Fe and Co too low in energy beside many of their compounds, so one that has been made can seem unstable, most of all where that element is among its competing phases.", "In our tests r²SCAN made most magnetic metals' net moments too large, a few by over half. A weak moment can be several times too large, and even a large one may not be real."], "caution": "Some of these results are doubtful; see the notes after them.", "structure": {"cell": {"a": 10.363}, "sites": [["Ti", "8c", 0.25, 0.25, 0.25], ["Co", "32f", 0.3825, 0.3825, 0.3825], ["Co", "48h", 0, 0.1703, 0.1703], ["B", "24e", 0.2745, 0, 0]], "relaxed_in": "r²SCAN", "starting_structure": "a calculated one from the Alexandria database"}, "values": {"magnetic_order": "ferromagnetic", "kind_of_order_is_decided_in_this_method": true, "net_moment_μB_per_formula_unit": 11.05, "magnetisation_T": 0.93, "site_moments_μB": {"Ti": -0.41, "Co1": 0.77, "Co2": 1.6, "B": -0.1}, "spin_polarisation_at_fermi_level_percent": -51, "list_of_orders": [{"order": "parallel spins", "energy_meV_per_magnetic_atom": 0}, {"order": "spins opposed in 2/3 of the Co2–Co2 pairs at 2.34 Å, none of the Co1–Co1 pairs at 2.44 Å and none of the Co2–Co2 pairs at 2.50 Å", "energy_meV_per_magnetic_atom": 72}, {"order": "spins opposed in none of the Co2–Co2 pairs at 2.34 Å, half of the Co1–Co1 pairs at 2.44 Å and half of the Co2–Co2 pairs at 2.50 Å", "energy_meV_per_magnetic_atom": 81}, {"order": "spins opposed in all of the Co2–Co2 pairs at 2.34 Å and 1/3 at 2.50 Å (1.4 μB on only 3/5 of the Co)", "energy_meV_per_magnetic_atom": 136}]}, "ground_state": {"method": "r²SCAN", "program": "dft", "energy_above_hull_meV_per_atom": 91}, "notes_on_the_results": {"notes": ["By their coarse meshes of k-points, the list's energies can be several meV off.", "The polarisation is averaged over about 0.1 eV, and is negative since it favours the minority spin.", "The opposed moments on Ti are too small to count in the order's name, and over 0.5 μB they would make it ferrimagnetic.", "This is the lowest state found from 11 collinear starts. The list's distances and energies, per Co, are from rougher runs with fewer k-points, on the structure relaxed from parallel spins. With the two compared states relaxed and with the full k-points, the best other state lies 62 meV per Co higher. The list leaves out further states, from +152 up."]}}